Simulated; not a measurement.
{"formula": "C14H10AgN5O3S2", "space_group": "P2/c", "property": "band gap", "method": {"name": "HSE06, without phonons or spin–orbit coupling, but for the values that name the coupling", "program": "dft", "known_error": "In our tests on 80 compounds of Cu or Ag, HSE06 missed the measured gap by 0.35 eV on average, and was usually too narrow."}, "notes": ["Coordinates of k are in the reciprocal axes of the conventional cell."], "structure": {"cell": {"a": 3.665, "b": 7.841, "c": 25.861, "beta": 94.69}, "sites": [["Ag", "2e", 0, 0.1222, 0.25], ["C", "4g", 0.0141, 0.4867, 0.0739], ["C", "4g", 0.0495, 0.4576, 0.5241], ["C", "4g", 0.1242, 0.3931, 0.6126], ["C", "4g", 0.2443, 0.2451, 0.5918], ["C", "4g", 0.3406, 0.0669, 0.1032], ["C", "4g", 0.4389, 0.1023, 0.8331], ["C", "4g", 0.4992, 0.1619, 0.3571], ["O", "2e", 0, 0.6731, 0.25], ["O", "4g", 0.1589, 0.4329, 0.2873], ["N", "2e", 0, 0.5133, 0.25], ["N", "4g", 0.3617, 0.0552, 0.3179], ["N", "4g", 0.3783, 0.1014, 0.6189], ["H", "4g", 0.0994, 0.3633, 0.4175], ["H", "4g", 0.106, 0.4137, 0.6537], ["H", "4g", 0.1974, 0.1, 0.0665], ["H", "4g", 0.365, 0.2169, 0.8114], ["H", "4g", 0.477, 0.2983, 0.3531], ["S", "4g", 0.23, 0.2527, 0.5248]], "relaxed_in": "r²SCAN+rVV10", "starting_structure": "a measured one from the Crystallography Open Database"}, "values": {"band_gap_eV": 2.86, "gap_type": "indirect", "valence_top_at": "zone-boundary point k = (0, 0.5, 0)", "conduction_bottom_at": "zone-boundary point k = (0.5, 0.5, 0)", "least_direct_gap_eV": 3.11, "least_direct_gap_at": "zone-boundary point k = (0, 0.5, 0)", "band_gap_with_spin_orbit_eV": 2.85}, "ground_state": {"method": "r²SCAN+rVV10", "program": "dft", "energy_above_hull_meV_per_atom": 380, "band_gap_eV": 2.23, "magnetic_order": "none"}, "notes_on_the_results": {"notes": ["The gap with spin–orbit coupling is HSE06's, less the 0.01 eV that the coupling takes from the gap in r²SCAN on this structure.", "The remaining notes are on the crystal's structure and ground state.", "Its volume ends 6% smaller than in the measured structure from which it began. The calculation leaves out thermal and zero-point expansion."]}, "run_times": {"this_property": ["HSE06 single point with band energies (70 atoms, 21 k-points, bands at 8 k-points): 45 s on 32 vCPUs (AMD EPYC).", "r²SCAN single point, 2 runs (70 atoms): 9 s (21 k-points) and 25 s (64 k-points) on 16 vCPUs (AMD EPYC).", "r²SCAN single point with band energies, 2 runs (70 atoms, 21 k-points): 21 s (bands at 26 k-points) and 26 s (bands at 47 k-points) on 16 vCPUs (AMD EPYC).", "r²SCAN+SOC single point with band energies (70 atoms, 21 k-points, with a search for the band edges over many further k-points): 36 s on 16 vCPUs (AMD EPYC).", "Together these used 55 vCPU-minutes.", "Of these, the runs added for a study of the band edges with spin–orbit coupling (methods run: r²SCAN, r²SCAN+SOC) used 31 vCPU-minutes.", "A calculation may also rest on runs that weren't added for it."]}}